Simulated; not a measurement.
{"material": "amorphous Si₀.₅Sm₀.₅O₁.₂₇N₀.₃₂ on GaN", "family": "amorphous insulators on GaN and silicon carbide", "design": {"channel": "GaN", "host": "Sm", "guest": "Si", "share": 0.5, "nitrogen": 0.2}, "what": "one periodic stack of amorphous Si₀.₅Sm₀.₅O₁.₂₇N₀.₃₂ and GaN(0001), with two interfaces", "formula": "Ga120Sm22H18N136O62Si22", "method": "Quenched from the melt with the learned potential PET-MAD, and partly relaxed in r²SCAN (our DFT code) with the channel's inner planes held. The barriers use this stack's line-up, HSE06 edges for the channel, and dielectric-dependent PBE0 edges for the vibrating glass. The channel is two mirrored halves, whose backs are capped with hydrogen and face each other across a gap.", "check_against_measurements": {"summary": "Barriers for holes were compared with 18 photoemission values from three groups, mostly of simple oxides on GaN. A change of insulator within one group's values was 0.63 eV off, against 1.03 eV for predicting no change, but among the metal oxides alone it was hardly better than predicting no change. Barriers for electrons failed the same check (1.6 eV off, no better than no change), and oxynitrides, the interface's own dipole and the other properties are unchecked.", "properties": {"barrier for holes": {"bar": "missed, with an error in a change of 0.63 eV, where 0.5 was allowed and predicting no change gives 1.03", "least_change_taken_as_resolved": "0.65 eV"}}, "failed": {"barrier for electrons": "an error in a change of 1.63 eV, against a bar of 0.50 and 1.60 for predicting no change"}}, "known_limit": "Against 12 measured cases on GaN and SiC, ten of this method's conduction edges were within about 0.8 eV, as often high as low. MgO's was about 3 eV too low, and that of an oxide of Al and Ti 1.5 eV too high. So a change in the barrier for electrons between insulators was no better than predicting none. Where our DFT code holds a lanthanide's 4f shell in the core, it uses pslibrary's PAW files with an added f projector. That projector was set by agreement with VASP, so a repeat in VASP isn't wholly independent.", "caveats": ["The learned potential treated Sm as Y. DFT has Sm with its 4f shell in the core, so the edges leave out any 4f levels.", "By our own rule, a cell is partly crystallised if its cations' strongest Bragg peak is over half a perfect crystal's. Glassy ones have 0.15 to 0.4 of it, and some lie between.", "The hybrid's gaps of these glasses can miss those of real films by about 2 eV either way. Silica's is 9.9 eV against a measured 8.9 (Afanas'ev and Stesmans, 2000), and MgO's barriers on GaN are 2.3 eV for holes and 0.1 for electrons, against a measured 1.2 and 2.8 (Supardan and colleagues, 2019)."], "against_photoemission": "This very pair wasn't compared. In the check's SiO₂ on GaN, the barrier for holes is within 0.1 eV of the median of 2 series of measurements (whose values span 1.2 eV). Nitrogen moves the valence edge, and this design may miss by another amount.", "quench_ps": 13.8, "partly_crystallised": false, "strongest_bragg_peak_of_the_cations": 0.177, "barriers_ev": {"electrons": 1.929, "holes": 0.351}, "r2scan_gap_at_one_k_point_ev": 1.613, "largest_force_left_ev_angstrom": 0.109, "structure_from_learned_potential": {"lattice_angstrom": [[9.567, 5.524, 0.0], [-9.567, 5.524, 0.0], [0.0, 0.0, 46.133]], "sites_fractional": [["Ga", 0.9992, 0.4976, 0.608], ["Ga", 0.1659, 0.8409, 0.6084], ["Ga", 0.9829, 0.9879, 0.6137], ["Ga", 0.1638, 0.325, 0.6055], ["Ga", 0.3248, 0.6556, 0.6107], ["Ga", 0.3349, 0.1699, 0.6053], ["Ga", 0.499, 0.5001, 0.6056], ["Ga", 0.6624, 0.8474, 0.6095], ["Ga", 0.492, 0.996, 0.6093], ["Ga", 0.6645, 0.3308, 0.6058], ["Ga", 0.8379, 0.6642, 0.6067], ["Ga", 0.8334, 0.1716, 0.6087], ["N", 0.1646, 0.6693, 0.5961], ["N", 0.3324, 0.9997, 0.593], ["N", 0.1575, 0.1535, 0.595], ["N", 0.3319, 0.4969, 0.5933], ["N", 0.4891, 0.8279, 0.5954], ["N", 0.5034, 0.3386, 0.5918], ["N", 0.6693, 0.6748, 0.5973], ["N", 0.8295, 0.0035, 0.5943], ["N", 0.6595, 0.1621, 0.595], ["N", 0.8317, 0.4962, 0.5933], ["N", 0.9975, 0.8327, 0.5946], ["N", 0.0009, 0.3347, 0.5935], ["Ga", 0.1669, 0.6676, 0.5528], ["Ga", 0.3336, 0.9994, 0.5514], ["Ga", 0.1643, 0.1633, 0.5524], ["Ga", 0.3329, 0.5002, 0.5514], ["Ga", 0.4983, 0.8325, 0.5526], ["Ga", 0.5005, 0.3338, 0.5504], ["Ga", 0.6676, 0.6689, 0.5525], ["Ga", 0.8338, 0.0005, 0.5525], ["Ga", 0.6656, 0.1651, 0.5521], ["Ga", 0.8335, 0.4996, 0.5512], ["Ga", 0.0007, 0.8349, 0.5523], ["Ga", 0.9996, 0.3333, 0.5516], ["N", 0.0, 0.5, 0.538], ["N", 0.1667, 0.8333, 0.538], ["N", 0.0, 0.0, 0.538], ["N", 0.1667, 0.3333, 0.538], ["N", 0.3333, 0.6667, 0.538], ["N", 0.3333, 0.1667, 0.538], ["N", 0.5, 0.5, 0.538], ["N", 0.6667, 0.8333, 0.538], ["N", 0.5, 0.0, 0.538], ["N", 0.6667, 0.3333, 0.538], ["N", 0.8333, 0.6667, 0.538], ["N", 0.8333, 0.1667, 0.538], ["Ga", 0.0, 0.5, 0.4956], ["Ga", 0.1667, 0.8333, 0.4956], ["Ga", 0.0, 0.0, 0.4956], ["Ga", 0.1667, 0.3333, 0.4956], ["Ga", 0.3333, 0.6667, 0.4956], ["Ga", 0.3333, 0.1667, 0.4956], ["Ga", 0.5, 0.5, 0.4956], ["Ga", 0.6667, 0.8333, 0.4956], ["Ga", 0.5, 0.0, 0.4956], ["Ga", 0.6667, 0.3333, 0.4956], ["Ga", 0.8333, 0.6667, 0.4956], ["Ga", 0.8333, 0.1667, 0.4956], ["N", 0.1667, 0.6667, 0.4817], ["N", 0.3333, 1.0, 0.4817], ["N", 0.1667, 0.1667, 0.4817], ["N", 0.3333, 0.5, 0.4817], ["N", 0.5, 0.8333, 0.4817], ["N", 0.5, 0.3333, 0.4817], ["N", 0.6667, 0.6667, 0.4817], ["N", 0.8333, 1.0, 0.4817], ["N", 0.6667, 0.1667, 0.4817], ["N", 0.8333, 0.5, 0.4817], ["N", 0.0, 0.8333, 0.4817], ["N", 1.0, 0.3333, 0.4817], ["Ga", 0.1667, 0.6667, 0.4393], ["Ga", 0.3333, 1.0, 0.4393], ["Ga", 0.1667, 0.1667, 0.4393], ["Ga", 0.3333, 0.5, 0.4393], ["Ga", 0.5, 0.8333, 0.4393], ["Ga", 0.5, 0.3333, 0.4393], ["Ga", 0.6667, 0.6667, 0.4393], ["Ga", 0.8333, 1.0, 0.4393], ["Ga", 0.6667, 0.1667, 0.4393], ["Ga", 0.8333, 0.5, 0.4393], ["Ga", 0.0, 0.8333, 0.4393], ["Ga", 1.0, 0.3333, 0.4393], ["N", 0.0, 0.5, 0.4254], ["N", 0.1667, 0.8333, 0.4254], ["N", 0.0, 0.0, 0.4254], ["N", 0.1667, 0.3333, 0.4254], ["N", 0.3333, 0.6667, 0.4254], ["N", 0.3333, 0.1667, 0.4254], ["N", 0.5, 0.5, 0.4254], ["N", 0.6667, 0.8333, 0.4254], ["N", 0.5, 0.0, 0.4254], ["N", 0.6667, 0.3333, 0.4254], ["N", 0.8333, 0.6667, 0.4254], ["N", 0.8333, 0.1667, 0.4254], ["Ga", 0.0, 0.5, 0.383], ["Ga", 0.1667, 0.8333, 0.383], ["Ga", 0.0, 0.0, 0.383], ["Ga", 0.1667, 0.3333, 0.383], ["Ga", 0.3333, 0.6667, 0.383], ["Ga", 0.3333, 0.1667, 0.383], ["Ga", 0.5, 0.5, 0.383], ["Ga", 0.6667, 0.8333, 0.383], ["Ga", 0.5, 0.0, 0.383], ["Ga", 0.6667, 0.3333, 0.383], ["Ga", 0.8333, 0.6667, 0.383], ["Ga", 0.8333, 0.1667, 0.383], ["N", 0.1667, 0.6667, 0.3691], ["N", 0.3333, 1.0, 0.3691], ["N", 0.1667, 0.1667, 0.3691], ["N", 0.3333, 0.5, 0.3691], ["N", 0.5, 0.8333, 0.3691], ["N", 0.5, 0.3333, 0.3691], ["N", 0.6667, 0.6667, 0.3691], ["N", 0.8333, 1.0, 0.3691], ["N", 0.6667, 0.1667, 0.3691], ["N", 0.8333, 0.5, 0.3691], ["N", 0.0, 0.8333, 0.3691], ["N", 1.0, 0.3333, 0.3691], ["H", 0.3333, 1.0, 0.347], ["H", 0.1667, 0.1667, 0.347], ["H", 0.3333, 0.5, 0.347], ["H", 0.5, 0.8333, 0.347], ["H", 0.6667, 0.6667, 0.347], ["H", 0.6667, 0.1667, 0.347], ["H", 0.8333, 0.5, 0.347], ["H", 0.0, 0.8333, 0.347], ["H", 1.0, 0.3333, 0.347], ["Ga", 0.0052, 0.496, 0.0018], ["Ga", 0.1766, 0.8348, 0.9982], ["Ga", 0.9747, 0.986, 0.9987], ["Ga", 0.1666, 0.3306, 0.0027], ["Ga", 0.3379, 0.6672, 0.0031], ["Ga", 0.3283, 0.1691, 0.9971], ["Ga", 0.4955, 0.5049, 0.0004], ["Ga", 0.6827, 0.8377, 1.0], ["Ga", 0.5048, 0.9995, 0.9993], ["Ga", 0.6596, 0.3343, 0.9971], ["Ga", 0.8332, 0.6644, 0.0023], ["Ga", 0.8348, 0.1679, 0.0022], ["N", 0.1679, 0.6679, 0.014], ["N", 0.3369, 0.0048, 0.012], ["N", 0.1551, 0.1551, 0.0119], ["N", 0.3294, 0.4977, 0.0155], ["N", 0.5095, 0.8344, 0.0138], ["N", 0.493, 0.3329, 0.0133], ["N", 0.6685, 0.6674, 0.0154], ["N", 0.8309, 0.0062, 0.0177], ["N", 0.6666, 0.1711, 0.0122], ["N", 0.8352, 0.4954, 0.0134], ["N", 0.0055, 0.834, 0.0114], ["N", 0.0021, 0.3322, 0.0158], ["Ga", 0.1664, 0.6672, 0.0566], ["Ga", 0.3341, 0.0014, 0.0553], ["Ga", 0.1651, 0.164, 0.0555], ["Ga", 0.3336, 0.4997, 0.0573], ["Ga", 0.5029, 0.8345, 0.0562], ["Ga", 0.4992, 0.333, 0.0555], ["Ga", 0.6664, 0.667, 0.0569], ["Ga", 0.8332, 0.0005, 0.0581], ["Ga", 0.6665, 0.1678, 0.0556], ["Ga", 0.8328, 0.4983, 0.056], ["Ga", 0.0015, 0.8341, 0.0556], ["Ga", 0.0001, 0.3329, 0.0574], ["N", 0.0, 0.5, 0.0702], ["N", 0.1667, 0.8333, 0.0702], ["N", 0.0, 0.0, 0.0702], ["N", 0.1667, 0.3333, 0.0702], ["N", 0.3333, 0.6667, 0.0702], ["N", 0.3333, 0.1667, 0.0702], ["N", 0.5, 0.5, 0.0702], ["N", 0.6667, 0.8333, 0.0702], ["N", 0.5, 0.0, 0.0702], ["N", 0.6667, 0.3333, 0.0702], ["N", 0.8333, 0.6667, 0.0702], ["N", 0.8333, 0.1667, 0.0702], ["Ga", 0.0, 0.5, 0.1126], ["Ga", 0.1667, 0.8333, 0.1126], ["Ga", 0.0, 0.0, 0.1126], ["Ga", 0.1667, 0.3333, 0.1126], ["Ga", 0.3333, 0.6667, 0.1126], ["Ga", 0.3333, 0.1667, 0.1126], ["Ga", 0.5, 0.5, 0.1126], ["Ga", 0.6667, 0.8333, 0.1126], ["Ga", 0.5, 0.0, 0.1126], ["Ga", 0.6667, 0.3333, 0.1126], ["Ga", 0.8333, 0.6667, 0.1126], ["Ga", 0.8333, 0.1667, 0.1126], ["N", 0.1667, 0.6667, 0.1265], ["N", 0.3333, 1.0, 0.1265], ["N", 0.1667, 0.1667, 0.1265], ["N", 0.3333, 0.5, 0.1265], ["N", 0.5, 0.8333, 0.1265], ["N", 0.5, 0.3333, 0.1265], ["N", 0.6667, 0.6667, 0.1265], ["N", 0.8333, 1.0, 0.1265], ["N", 0.6667, 0.1667, 0.1265], ["N", 0.8333, 0.5, 0.1265], ["N", 0.0, 0.8333, 0.1265], ["N", 1.0, 0.3333, 0.1265], ["Ga", 0.1667, 0.6667, 0.1689], ["Ga", 0.3333, 1.0, 0.1689], ["Ga", 0.1667, 0.1667, 0.1689], ["Ga", 0.3333, 0.5, 0.1689], ["Ga", 0.5, 0.8333, 0.1689], ["Ga", 0.5, 0.3333, 0.1689], ["Ga", 0.6667, 0.6667, 0.1689], ["Ga", 0.8333, 1.0, 0.1689], ["Ga", 0.6667, 0.1667, 0.1689], ["Ga", 0.8333, 0.5, 0.1689], ["Ga", 0.0, 0.8333, 0.1689], ["Ga", 1.0, 0.3333, 0.1689], ["N", 0.0, 0.5, 0.1828], ["N", 0.1667, 0.8333, 0.1828], ["N", 0.0, 0.0, 0.1828], ["N", 0.1667, 0.3333, 0.1828], ["N", 0.3333, 0.6667, 0.1828], ["N", 0.3333, 0.1667, 0.1828], ["N", 0.5, 0.5, 0.1828], ["N", 0.6667, 0.8333, 0.1828], ["N", 0.5, 0.0, 0.1828], ["N", 0.6667, 0.3333, 0.1828], ["N", 0.8333, 0.6667, 0.1828], ["N", 0.8333, 0.1667, 0.1828], ["Ga", 0.0, 0.5, 0.2252], ["Ga", 0.1667, 0.8333, 0.2252], ["Ga", 0.0, 0.0, 0.2252], ["Ga", 0.1667, 0.3333, 0.2252], ["Ga", 0.3333, 0.6667, 0.2252], ["Ga", 0.3333, 0.1667, 0.2252], ["Ga", 0.5, 0.5, 0.2252], ["Ga", 0.6667, 0.8333, 0.2252], ["Ga", 0.5, 0.0, 0.2252], ["Ga", 0.6667, 0.3333, 0.2252], ["Ga", 0.8333, 0.6667, 0.2252], ["Ga", 0.8333, 0.1667, 0.2252], ["N", 0.1667, 0.6667, 0.2391], ["N", 0.3333, 1.0, 0.2391], ["N", 0.1667, 0.1667, 0.2391], ["N", 0.3333, 0.5, 0.2391], ["N", 0.5, 0.8333, 0.2391], ["N", 0.5, 0.3333, 0.2391], ["N", 0.6667, 0.6667, 0.2391], ["N", 0.8333, 1.0, 0.2391], ["N", 0.6667, 0.1667, 0.2391], ["N", 0.8333, 0.5, 0.2391], ["N", 0.0, 0.8333, 0.2391], ["N", 1.0, 0.3333, 0.2391], ["H", 0.3333, 1.0, 0.2612], ["H", 0.1667, 0.1667, 0.2612], ["H", 0.3333, 0.5, 0.2612], ["H", 0.5, 0.8333, 0.2612], ["H", 0.6667, 0.6667, 0.2612], ["H", 0.6667, 0.1667, 0.2612], ["H", 0.8333, 0.5, 0.2612], ["H", 0.0, 0.8333, 0.2612], ["H", 1.0, 0.3333, 0.2612], ["Sm", 0.9995, 0.4263, 0.7212], ["N", 0.183, 0.4084, 0.6993], ["O", 0.3556, 0.0597, 0.8978], ["O", 0.7915, 0.2115, 0.7175], ["Sm", 0.8189, 0.1369, 0.8324], ["O", 0.7302, 0.0805, 0.8963], ["O", 0.7205, 0.9241, 0.7234], ["O", 0.0452, 0.2301, 0.9203], ["O", 0.7063, 0.7998, 0.9021], ["O", 0.0455, 0.1859, 0.8187], ["Sm", 0.8669, 0.5036, 0.9342], ["Si", 0.3421, 0.0314, 0.6599], ["N", 0.3711, 0.1467, 0.8059], ["N", 0.7914, 0.6435, 0.8676], ["Sm", 0.8531, 0.999, 0.9261], ["O", 0.501, 0.5681, 0.8855], ["Si", 0.1542, 0.2654, 0.7208], ["N", 0.3066, 0.052, 0.6942], ["Si", 0.5196, 0.3425, 0.6585], ["N", 0.6434, 0.3657, 0.9568], ["O", 0.9698, 0.4838, 0.6477], ["O", 0.0907, 0.8571, 0.8723], ["O", 0.9997, 0.583, 0.8717], ["Si", 0.8099, 0.3564, 0.7907], ["O", 0.9694, 0.9852, 0.7683], ["Si", 0.6423, 0.5231, 0.9523], ["O", 0.0247, 0.1149, 0.7055], ["O", 0.4455, 0.9675, 0.6509], ["O", 0.8928, 0.5008, 0.8097], ["O", 0.6692, 0.5333, 0.9165], ["Sm", 0.8401, 0.6183, 0.739], ["O", 0.6494, 0.094, 0.7634], ["Si", 0.9025, 0.8662, 0.7938], ["O", 0.5934, 0.0008, 0.8378], ["Sm", 0.2885, 0.016, 0.8523], ["Sm", 0.1532, 0.3893, 0.793], ["O", 0.6797, 0.2535, 0.8127], ["O", 0.5242, 0.4842, 0.6462], ["N", 0.3283, 0.6245, 0.7897], ["Si", 0.9582, 0.7048, 0.8795], ["O", 0.0498, 0.799, 0.7207], ["N", 0.2823, 0.2282, 0.7332], ["O", 0.9037, 0.2777, 0.792], ["Si", 0.3745, 0.8261, 0.946], ["O", 0.2334, 0.8858, 0.7634], ["O", 0.6827, 0.3687, 0.6503], ["Sm", 0.3657, 0.5663, 0.9259], ["O", 0.8045, 0.634, 0.9629], ["O", 0.7517, 0.8382, 0.8038], ["N", 0.9119, 0.9305, 0.6519], ["Si", 0.1741, 0.7791, 0.7348], ["O", 0.894, 0.3297, 0.9201], ["Si", 0.3222, 0.6895, 0.8226], ["O", 0.0746, 0.0414, 0.9349], ["O", 0.7947, 0.7443, 0.7061], ["Sm", 0.4875, 0.2595, 0.9175], ["O", 0.2281, 0.8344, 0.9572], ["Sm", 0.5434, 0.6343, 0.798], ["Sm", 0.825, 0.0512, 0.6766], ["Si", 0.3985, 0.2018, 0.7131], ["O", 0.1505, 0.5353, 0.833], ["O", 0.0319, 0.9421, 0.8191], ["O", 0.0681, 0.6201, 0.7503], ["O", 0.1653, 0.3328, 0.961], ["Sm", 0.1657, 0.9179, 0.9205], ["O", 0.282, 0.7696, 0.7136], ["Si", 0.7986, 0.2476, 0.8917], ["O", 0.175, 0.3155, 0.6449], ["O", 0.648, 0.6699, 0.7527], ["N", 0.2924, 0.8278, 0.8247], ["O", 0.8265, 0.1862, 0.6471], ["Si", 0.443, 0.314, 0.8183], ["O", 0.1804, 0.4751, 0.8853], ["Si", 0.6715, 0.6448, 0.8911], ["O", 0.0161, 0.4586, 0.9612], ["Sm", 0.7268, 0.4268, 0.8463], ["O", 0.9704, 0.7115, 0.9151], ["O", 0.8947, 0.017, 0.8591], ["O", 0.1857, 0.9122, 0.6471], ["Sm", 0.3037, 0.3766, 0.8659], ["O", 0.3414, 0.6802, 0.9634], ["Si", 0.1851, 0.2161, 0.9372], ["O", 0.5214, 0.1908, 0.7321], ["Si", 0.668, 0.758, 0.7233], ["O", 0.4718, 0.3073, 0.8542], ["Si", 0.0354, 0.0671, 0.8412], ["N", 0.2984, 0.6081, 0.651], ["O", 0.3082, 0.1873, 0.9563], ["O", 0.5427, 0.6889, 0.6995], ["Si", 0.0611, 0.4761, 0.8645], ["N", 0.7792, 0.3844, 0.7558], ["Sm", 0.4923, 0.0266, 0.7993], ["O", 0.3365, 0.3815, 0.8164], ["O", 0.6273, 0.8525, 0.6502], ["Si", 0.8459, 0.4982, 0.6621], ["Si", 0.222, 0.4487, 0.6649], ["O", 0.9192, 0.7359, 0.7825], ["O", 0.4501, 0.6945, 0.8414], ["Si", 0.6781, 0.2212, 0.7403], ["Sm", 0.5551, 0.8616, 0.8766], ["O", 0.8216, 0.8953, 0.9691], ["O", 0.6887, 0.3078, 0.8916], ["N", 0.4068, 0.1898, 0.643], ["N", 0.3948, 0.7857, 0.912], ["N", 0.0732, 0.2956, 0.7492], ["Sm", 0.8619, 0.099, 0.7531], ["O", 0.8779, 0.1711, 0.9627], ["O", 0.5014, 0.9691, 0.9599], ["N", 0.904, 0.3213, 0.8619], ["O", 0.5002, 0.3423, 0.693], ["N", 0.5073, 0.5423, 0.9602], ["Sm", 0.0913, 0.6962, 0.7973], ["Sm", 0.2044, 0.0715, 0.7706], ["Sm", 0.6977, 0.707, 0.6628], ["O", 0.3077, 0.3163, 0.9128], ["O", 0.8606, 0.5053, 0.6969], ["O", 0.1795, 0.138, 0.8595], ["Sm", 0.0609, 0.9411, 0.6862], ["Si", 0.9968, 0.3094, 0.9452], ["O", 0.8453, 0.6352, 0.6481], ["Sm", 0.4262, 0.7838, 0.6801], ["O", 0.5897, 0.4546, 0.8087]]}, "structure_after_r2scan": {"lattice_angstrom": [[9.567, 5.524, 0.0], [-9.567, 5.524, 0.0], [0.0, 0.0, 46.133]], "sites_fractional": [["Ga", 0.002, 0.4993, 0.6084], ["Ga", 0.1685, 0.8429, 0.6087], ["Ga", 0.9859, 0.9904, 0.6136], ["Ga", 0.1658, 0.3274, 0.605], ["Ga", 0.3288, 0.6594, 0.6103], ["Ga", 0.3378, 0.1712, 0.6051], ["Ga", 0.501, 0.5016, 0.6049], ["Ga", 0.6642, 0.8493, 0.6095], ["Ga", 0.495, 0.9975, 0.6089], ["Ga", 0.6687, 0.3329, 0.6056], ["Ga", 0.8408, 0.6663, 0.6065], ["Ga", 0.8345, 0.1732, 0.6075], ["N", 0.1668, 0.6712, 0.5962], ["N", 0.3344, 0.001, 0.5929], ["N", 0.1612, 0.1566, 0.5948], ["N", 0.334, 0.499, 0.593], ["N", 0.492, 0.8302, 0.5949], ["N", 0.5066, 0.34, 0.5916], ["N", 0.6718, 0.6765, 0.5969], ["N", 0.8317, 0.0047, 0.5941], ["N", 0.6602, 0.1636, 0.5942], ["N", 0.835, 0.4982, 0.5932], ["N", 0.0006, 0.8349, 0.5945], ["N", 0.0034, 0.3373, 0.5932], ["Ga", 0.167, 0.6679, 0.553], ["Ga", 0.3337, 0.9994, 0.5515], ["Ga", 0.1645, 0.1636, 0.5524], ["Ga", 0.3331, 0.5005, 0.5513], ["Ga", 0.4986, 0.8327, 0.5525], ["Ga", 0.5009, 0.3339, 0.5504], ["Ga", 0.6682, 0.6695, 0.5526], ["Ga", 0.8339, 0.0006, 0.5524], ["Ga", 0.6652, 0.1653, 0.5518], ["Ga", 0.834, 0.4998, 0.5513], ["Ga", 0.0012, 0.8352, 0.5524], ["Ga", 1.0, 0.3339, 0.5515], ["N", 0.0, 0.5, 0.538], ["N", 0.1667, 0.8333, 0.538], ["N", 0.0, 0.0, 0.538], ["N", 0.1667, 0.3333, 0.538], ["N", 0.3333, 0.6667, 0.538], ["N", 0.3333, 0.1667, 0.538], ["N", 0.5, 0.5, 0.538], ["N", 0.6667, 0.8333, 0.538], ["N", 0.5, 0.0, 0.538], ["N", 0.6667, 0.3333, 0.538], ["N", 0.8333, 0.6667, 0.538], ["N", 0.8333, 0.1667, 0.538], ["Ga", 0.0, 0.5, 0.4956], ["Ga", 0.1667, 0.8333, 0.4956], ["Ga", 0.0, 0.0, 0.4956], ["Ga", 0.1667, 0.3333, 0.4956], ["Ga", 0.3333, 0.6667, 0.4956], ["Ga", 0.3333, 0.1667, 0.4956], ["Ga", 0.5, 0.5, 0.4956], ["Ga", 0.6667, 0.8333, 0.4956], ["Ga", 0.5, 0.0, 0.4956], ["Ga", 0.6667, 0.3333, 0.4956], ["Ga", 0.8333, 0.6667, 0.4956], ["Ga", 0.8333, 0.1667, 0.4956], ["N", 0.1667, 0.6667, 0.4817], ["N", 0.3333, 1.0, 0.4817], ["N", 0.1667, 0.1667, 0.4817], ["N", 0.3333, 0.5, 0.4817], ["N", 0.5, 0.8333, 0.4817], ["N", 0.5, 0.3333, 0.4817], ["N", 0.6667, 0.6667, 0.4817], ["N", 0.8333, 1.0, 0.4817], ["N", 0.6667, 0.1667, 0.4817], ["N", 0.8333, 0.5, 0.4817], ["N", 0.0, 0.8333, 0.4817], ["N", 1.0, 0.3333, 0.4817], ["Ga", 0.1667, 0.6667, 0.4393], ["Ga", 0.3333, 1.0, 0.4393], ["Ga", 0.1667, 0.1667, 0.4393], ["Ga", 0.3333, 0.5, 0.4393], ["Ga", 0.5, 0.8333, 0.4393], ["Ga", 0.5, 0.3333, 0.4393], ["Ga", 0.6667, 0.6667, 0.4393], ["Ga", 0.8333, 1.0, 0.4393], ["Ga", 0.6667, 0.1667, 0.4393], ["Ga", 0.8333, 0.5, 0.4393], ["Ga", 0.0, 0.8333, 0.4393], ["Ga", 1.0, 0.3333, 0.4393], ["N", 0.0, 0.5, 0.4254], ["N", 0.1667, 0.8333, 0.4254], ["N", 0.0, 0.0, 0.4254], ["N", 0.1667, 0.3333, 0.4254], ["N", 0.3333, 0.6667, 0.4254], ["N", 0.3333, 0.1667, 0.4254], ["N", 0.5, 0.5, 0.4254], ["N", 0.6667, 0.8333, 0.4254], ["N", 0.5, 0.0, 0.4254], ["N", 0.6667, 0.3333, 0.4254], ["N", 0.8333, 0.6667, 0.4254], ["N", 0.8333, 0.1667, 0.4254], ["Ga", 0.0, 0.5, 0.383], ["Ga", 0.1667, 0.8333, 0.383], ["Ga", 0.0, 0.0, 0.383], ["Ga", 0.1667, 0.3333, 0.383], ["Ga", 0.3333, 0.6667, 0.383], ["Ga", 0.3333, 0.1667, 0.383], ["Ga", 0.5, 0.5, 0.383], ["Ga", 0.6667, 0.8333, 0.383], ["Ga", 0.5, 0.0, 0.383], ["Ga", 0.6667, 0.3333, 0.383], ["Ga", 0.8333, 0.6667, 0.383], ["Ga", 0.8333, 0.1667, 0.383], ["N", 0.1667, 0.6667, 0.3691], ["N", 0.3333, 1.0, 0.3691], ["N", 0.1667, 0.1667, 0.3691], ["N", 0.3333, 0.5, 0.3691], ["N", 0.5, 0.8333, 0.3691], ["N", 0.5, 0.3333, 0.3691], ["N", 0.6667, 0.6667, 0.3691], ["N", 0.8333, 1.0, 0.3691], ["N", 0.6667, 0.1667, 0.3691], ["N", 0.8333, 0.5, 0.3691], ["N", 0.0, 0.8333, 0.3691], ["N", 1.0, 0.3333, 0.3691], ["H", 0.3333, 1.0, 0.347], ["H", 0.1667, 0.1667, 0.347], ["H", 0.3333, 0.5, 0.347], ["H", 0.5, 0.8333, 0.347], ["H", 0.6667, 0.6667, 0.347], ["H", 0.6667, 0.1667, 0.347], ["H", 0.8333, 0.5, 0.347], ["H", 0.0, 0.8333, 0.347], ["H", 1.0, 0.3333, 0.347], ["Ga", 0.0064, 0.4951, 0.0013], ["Ga", 0.1725, 0.8332, 0.9994], ["Ga", 0.9741, 0.9851, 0.9983], ["Ga", 0.1668, 0.3295, 0.0031], ["Ga", 0.3382, 0.6661, 0.0039], ["Ga", 0.329, 0.1676, 0.9979], ["Ga", 0.497, 0.5034, 0.9999], ["Ga", 0.6833, 0.8369, 0.9999], ["Ga", 0.5025, 0.9974, 0.9992], ["Ga", 0.6634, 0.3363, 0.9968], ["Ga", 0.8343, 0.6645, 0.0021], ["Ga", 0.835, 0.1664, 0.002], ["N", 0.1682, 0.6668, 0.0145], ["N", 0.3359, 0.0028, 0.0125], ["N", 0.1556, 0.1544, 0.0122], ["N", 0.3311, 0.4966, 0.0155], ["N", 0.5101, 0.8344, 0.0139], ["N", 0.4952, 0.3323, 0.0133], ["N", 0.6692, 0.6664, 0.0154], ["N", 0.8314, 0.0053, 0.0177], ["N", 0.666, 0.1695, 0.0118], ["N", 0.8378, 0.4965, 0.0135], ["N", 0.0039, 0.8339, 0.0122], ["N", 0.0024, 0.3314, 0.0159], ["Ga", 0.166, 0.6667, 0.0567], ["Ga", 0.334, 0.0013, 0.0554], ["Ga", 0.1647, 0.1635, 0.0554], ["Ga", 0.3339, 0.4994, 0.0573], ["Ga", 0.5034, 0.8349, 0.0562], ["Ga", 0.4995, 0.3331, 0.0554], ["Ga", 0.6664, 0.6669, 0.0567], ["Ga", 0.8332, 0.0005, 0.058], ["Ga", 0.6663, 0.1676, 0.0552], ["Ga", 0.8333, 0.4986, 0.0559], ["Ga", 0.0009, 0.8342, 0.0557], ["Ga", 0.0, 0.333, 0.0574], ["N", 0.0, 0.5, 0.0702], ["N", 0.1667, 0.8333, 0.0702], ["N", 0.0, 0.0, 0.0702], ["N", 0.1667, 0.3333, 0.0702], ["N", 0.3333, 0.6667, 0.0702], ["N", 0.3333, 0.1667, 0.0702], ["N", 0.5, 0.5, 0.0702], ["N", 0.6667, 0.8333, 0.0702], ["N", 0.5, 0.0, 0.0702], ["N", 0.6667, 0.3333, 0.0702], ["N", 0.8333, 0.6667, 0.0702], ["N", 0.8333, 0.1667, 0.0702], ["Ga", 0.0, 0.5, 0.1126], ["Ga", 0.1667, 0.8333, 0.1126], ["Ga", 0.0, 0.0, 0.1126], ["Ga", 0.1667, 0.3333, 0.1126], ["Ga", 0.3333, 0.6667, 0.1126], ["Ga", 0.3333, 0.1667, 0.1126], ["Ga", 0.5, 0.5, 0.1126], ["Ga", 0.6667, 0.8333, 0.1126], ["Ga", 0.5, 0.0, 0.1126], ["Ga", 0.6667, 0.3333, 0.1126], ["Ga", 0.8333, 0.6667, 0.1126], ["Ga", 0.8333, 0.1667, 0.1126], ["N", 0.1667, 0.6667, 0.1265], ["N", 0.3333, 1.0, 0.1265], ["N", 0.1667, 0.1667, 0.1265], ["N", 0.3333, 0.5, 0.1265], ["N", 0.5, 0.8333, 0.1265], ["N", 0.5, 0.3333, 0.1265], ["N", 0.6667, 0.6667, 0.1265], ["N", 0.8333, 1.0, 0.1265], ["N", 0.6667, 0.1667, 0.1265], ["N", 0.8333, 0.5, 0.1265], ["N", 0.0, 0.8333, 0.1265], ["N", 1.0, 0.3333, 0.1265], ["Ga", 0.1667, 0.6667, 0.1689], ["Ga", 0.3333, 1.0, 0.1689], ["Ga", 0.1667, 0.1667, 0.1689], ["Ga", 0.3333, 0.5, 0.1689], ["Ga", 0.5, 0.8333, 0.1689], ["Ga", 0.5, 0.3333, 0.1689], ["Ga", 0.6667, 0.6667, 0.1689], ["Ga", 0.8333, 1.0, 0.1689], ["Ga", 0.6667, 0.1667, 0.1689], ["Ga", 0.8333, 0.5, 0.1689], ["Ga", 0.0, 0.8333, 0.1689], ["Ga", 1.0, 0.3333, 0.1689], ["N", 0.0, 0.5, 0.1828], ["N", 0.1667, 0.8333, 0.1828], ["N", 0.0, 0.0, 0.1828], ["N", 0.1667, 0.3333, 0.1828], ["N", 0.3333, 0.6667, 0.1828], ["N", 0.3333, 0.1667, 0.1828], ["N", 0.5, 0.5, 0.1828], ["N", 0.6667, 0.8333, 0.1828], ["N", 0.5, 0.0, 0.1828], ["N", 0.6667, 0.3333, 0.1828], ["N", 0.8333, 0.6667, 0.1828], ["N", 0.8333, 0.1667, 0.1828], ["Ga", 0.0, 0.5, 0.2252], ["Ga", 0.1667, 0.8333, 0.2252], ["Ga", 0.0, 0.0, 0.2252], ["Ga", 0.1667, 0.3333, 0.2252], ["Ga", 0.3333, 0.6667, 0.2252], ["Ga", 0.3333, 0.1667, 0.2252], ["Ga", 0.5, 0.5, 0.2252], ["Ga", 0.6667, 0.8333, 0.2252], ["Ga", 0.5, 0.0, 0.2252], ["Ga", 0.6667, 0.3333, 0.2252], ["Ga", 0.8333, 0.6667, 0.2252], ["Ga", 0.8333, 0.1667, 0.2252], ["N", 0.1667, 0.6667, 0.2391], ["N", 0.3333, 1.0, 0.2391], ["N", 0.1667, 0.1667, 0.2391], ["N", 0.3333, 0.5, 0.2391], ["N", 0.5, 0.8333, 0.2391], ["N", 0.5, 0.3333, 0.2391], ["N", 0.6667, 0.6667, 0.2391], ["N", 0.8333, 1.0, 0.2391], ["N", 0.6667, 0.1667, 0.2391], ["N", 0.8333, 0.5, 0.2391], ["N", 0.0, 0.8333, 0.2391], ["N", 1.0, 0.3333, 0.2391], ["H", 0.3333, 1.0, 0.2612], ["H", 0.1667, 0.1667, 0.2612], ["H", 0.3333, 0.5, 0.2612], ["H", 0.5, 0.8333, 0.2612], ["H", 0.6667, 0.6667, 0.2612], ["H", 0.6667, 0.1667, 0.2612], ["H", 0.8333, 0.5, 0.2612], ["H", 0.0, 0.8333, 0.2612], ["H", 1.0, 0.3333, 0.2612], ["Sm", 0.032, 0.4646, 0.7216], ["N", 0.2045, 0.4213, 0.6986], ["O", 0.3868, 0.0573, 0.8975], ["O", 0.8058, 0.2285, 0.7135], ["Sm", 0.7994, 0.111, 0.8336], ["O", 0.7306, 0.0808, 0.8967], ["O", 0.7177, 0.9297, 0.7213], ["O", 0.0478, 0.2242, 0.921], ["O", 0.6707, 0.7792, 0.9011], ["O", 0.0739, 0.211, 0.8337], ["Sm", 0.8847, 0.5185, 0.9308], ["Si", 0.3504, 0.0351, 0.6599], ["N", 0.371, 0.1449, 0.8017], ["N", 0.7806, 0.6409, 0.8647], ["Sm", 0.8551, 0.9838, 0.9223], ["O", 0.4909, 0.5337, 0.8833], ["Si", 0.1717, 0.2812, 0.7205], ["N", 0.3258, 0.0547, 0.6949], ["Si", 0.5257, 0.3462, 0.6574], ["N", 0.6582, 0.3752, 0.9569], ["O", 0.9778, 0.4911, 0.6483], ["O", 0.0852, 0.8174, 0.8596], ["O", 0.9775, 0.5633, 0.8773], ["Si", 0.8204, 0.3475, 0.7905], ["O", 0.9773, 0.9934, 0.7692], ["Si", 0.6536, 0.5301, 0.9521], ["O", 0.0366, 0.1272, 0.7069], ["O", 0.4521, 0.9706, 0.6501], ["O", 0.8932, 0.4883, 0.8107], ["O", 0.6771, 0.5401, 0.9161], ["Sm", 0.8411, 0.6254, 0.7449], ["O", 0.6628, 0.1007, 0.7588], ["Si", 0.9015, 0.8907, 0.7967], ["O", 0.5639, 0.0244, 0.8428], ["Sm", 0.3282, 0.0247, 0.85], ["Sm", 0.1624, 0.3939, 0.795], ["O", 0.6828, 0.2416, 0.8097], ["O", 0.5229, 0.4837, 0.6451], ["N", 0.3462, 0.6225, 0.7917], ["Si", 0.9474, 0.7021, 0.8762], ["O", 0.0659, 0.8323, 0.7311], ["N", 0.2985, 0.2405, 0.7308], ["O", 0.9094, 0.2629, 0.7937], ["Si", 0.3524, 0.8125, 0.9476], ["O", 0.2899, 0.9068, 0.7605], ["O", 0.6899, 0.3771, 0.6496], ["Sm", 0.3586, 0.5553, 0.9251], ["O", 0.8156, 0.6439, 0.9624], ["O", 0.7624, 0.8959, 0.8056], ["N", 0.9203, 0.9386, 0.6518], ["Si", 0.1771, 0.7798, 0.7403], ["O", 0.9007, 0.3273, 0.9202], ["Si", 0.3279, 0.6938, 0.8224], ["O", 0.0803, 0.0369, 0.9368], ["O", 0.8036, 0.7541, 0.7081], ["Sm", 0.4941, 0.2664, 0.9185], ["O", 0.2068, 0.8197, 0.9588], ["Sm", 0.5543, 0.6376, 0.802], ["Sm", 0.8308, 0.0669, 0.6763], ["Si", 0.4151, 0.2123, 0.7121], ["O", 0.1471, 0.5488, 0.8351], ["O", 0.0276, 0.9581, 0.8214], ["O", 0.0677, 0.6389, 0.7593], ["O", 0.1673, 0.3285, 0.9617], ["Sm", 0.1814, 0.9223, 0.9179], ["O", 0.2299, 0.7207, 0.7141], ["Si", 0.8022, 0.2478, 0.8923], ["O", 0.1751, 0.3211, 0.6444], ["O", 0.6572, 0.6897, 0.7549], ["N", 0.3004, 0.8297, 0.8218], ["O", 0.8221, 0.197, 0.6451], ["Si", 0.447, 0.3088, 0.8155], ["O", 0.1716, 0.4667, 0.8859], ["Si", 0.6585, 0.6337, 0.889], ["O", 0.0222, 0.4571, 0.9611], ["Sm", 0.7197, 0.4075, 0.8465], ["O", 0.9642, 0.7418, 0.9105], ["O", 0.8973, 0.0034, 0.8667], ["O", 0.1931, 0.9143, 0.6476], ["Sm", 0.2805, 0.3466, 0.8652], ["O", 0.3399, 0.6749, 0.9644], ["Si", 0.1852, 0.2105, 0.9386], ["O", 0.5409, 0.2112, 0.7315], ["Si", 0.6737, 0.7669, 0.7242], ["O", 0.4674, 0.2866, 0.8513], ["Si", 0.0401, 0.0624, 0.8488], ["N", 0.3108, 0.6162, 0.6505], ["O", 0.3123, 0.1856, 0.9575], ["O", 0.544, 0.6872, 0.7015], ["Si", 0.0538, 0.4702, 0.8653], ["N", 0.8028, 0.3878, 0.7557], ["Sm", 0.4883, 0.0213, 0.7925], ["O", 0.3485, 0.3829, 0.8157], ["O", 0.6306, 0.8571, 0.6498], ["Si", 0.8535, 0.5063, 0.6624], ["Si", 0.2335, 0.4563, 0.6641], ["O", 0.8888, 0.741, 0.7897], ["O", 0.4538, 0.7085, 0.8439], ["Si", 0.6972, 0.2344, 0.7376], ["Sm", 0.5266, 0.8737, 0.8802], ["O", 0.8193, 0.8927, 0.969], ["O", 0.6969, 0.3123, 0.8938], ["N", 0.4098, 0.1923, 0.6429], ["N", 0.3496, 0.7714, 0.9129], ["N", 0.0937, 0.315, 0.749], ["Sm", 0.8759, 0.1113, 0.7514], ["O", 0.8781, 0.1685, 0.9631], ["O", 0.4819, 0.9593, 0.9599], ["N", 0.8987, 0.3145, 0.8615], ["O", 0.5132, 0.3508, 0.6918], ["N", 0.5127, 0.5399, 0.9598], ["Sm", 0.0657, 0.7104, 0.8113], ["Sm", 0.2083, 0.0624, 0.7641], ["Sm", 0.6977, 0.7075, 0.6637], ["O", 0.3042, 0.3084, 0.914], ["O", 0.8678, 0.5224, 0.6971], ["O", 0.1769, 0.1003, 0.8683], ["Sm", 0.0646, 0.9422, 0.6878], ["Si", 0.9974, 0.3041, 0.9456], ["O", 0.8544, 0.6423, 0.6474], ["Sm", 0.4226, 0.7869, 0.6833], ["O", 0.5967, 0.4454, 0.8067]]}, "definitions": "The barrier for holes is the channel's valence edge less the insulator's, and that for electrons is the insulator's conduction edge less the channel's. By our own rule, the glass's valence edge passes over one filled level for every 20 anions, which in oxides usually puts it 0.2 to 0.7 eV under the highest, and with nitrogen can put it further. Its conduction edge passes over up to as many empty levels that are spread over fewer than ten atoms.", "run_times": ["r²SCAN and HSE06 on the channel's crystal in our DFT code (4 atoms): 11 s on 16 vCPUs (Intel Xeon).", "melt, quench and vibrations of the glass with PET-MAD, 6 runs (109 atoms): 1,698 to 2,359 s each on 4 vCPUs (AMD EPYC).", "r²SCAN relaxation of the glass in our DFT code, 6 runs (109 atoms): 157 to 579 s each on 16 vCPUs (AMD EPYC, Intel Xeon).", "levels of the glass in our DFT code, once with HSE06 and twice with dielectric-dependent PBE0, 6 runs (109 atoms): 177 to 545 s each on 16 vCPUs (AMD EPYC, Intel Xeon).", "melt and quench of the insulator on the channel with PET-MAD, 10 runs (290 atoms): 582 to 1,493 s each on 16 vCPUs (AMD EPYC, Intel Xeon).", "r²SCAN relaxation of the stack in our DFT code, 10 runs (380 atoms): 425 to 920 s each on 16 vCPUs (AMD EPYC, Intel Xeon)."]}